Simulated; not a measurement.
{"property": "capture of carriers at a defect's level", "host": "bixbyite In₂O₃", "formula": "In2O3", "space_group": "Ia-3", "defect": "Se on a site of O", "symbol": "Se_O", "level": "(+3/+2)", "method": "Every value is calculated by DFT, and not measured, in our plane-wave PAW DFT code. Each is under its method's name: the screened hybrid HSE06; DD-r²SCAN, which is r²SCAN with a share of 1/ε∞ = 0.232 of unscreened exact exchange; the middle-range hybrid HISS; or plain r²SCAN, whose gap is too narrow. The cell has 160 sites, on r²SCAN's lattice, with one mean-value k-point and smooth cutoffs centred on 510 eV (HSE06 and HISS) and 540 eV (DD-r²SCAN and r²SCAN). Each charge's start came from a search of many sites, shapes and spins in r²SCAN and HSE06. HSE06 relaxed those starts. To find two states that a downhill path joins, one charge's structure is then given the other charge and relaxed. Each method relaxed both states at those spins, and followed each along the line through the minima, with closed shells kept unpolarised. Lower electronic states were searched for at both minima's structures, and not at the other points. The points take a looser SCF tolerance than the default, which moved a test's energy by under 0.2 meV. Where the carrier leaves its orbital on the defect, the difference of the two curves is extended as a straight line. Levels have Kumagai and Oba's correction (Phys. Rev. B 89, 195205), and count from that method's own band edges. The ions beyond the cell are added, as a second vibration that a point charge displaces, to the relaxation energies, Huang–Rhys factors, light, barriers and cross-sections. Cross-sections follow Alkauskas, Yan and Van de Walle (Phys. Rev. B 90, 075202), on each method's anharmonic curves. All take HSE06's electron–phonon coupling with the bands within 26 meV of the edge, uncorrected for the cell's charge, and a point charge's Sommerfeld factor at HSE06's harmonic mean mass. That analysis is by our own code. There is no spin–orbit coupling, dispersion term, vibrational entropy or narrowing of the gap by vibrations.", "lab_check": {"result": "This kind missed most of the marks that were set before it was compared with measurements. Only its levels passed. The figures are HSE06's, mostly for Si, Ge and GaN, and no gate oxide or silicon nitride was checked.", "levels": "Passed in HSE06 and DD-r²SCAN, and missed in the other two. 55 of 57 were found, and missed by 0.13 eV on average (10% of the gap), and by up to 0.67. DD-r²SCAN's missed by 0.13, HISS's by 0.18 and r²SCAN's by 0.28. Differences within a host missed by 0.14 eV, which is 90% of their mean size, though those over 0.2 eV had the right sign in 93% of pairs. The only three in oxides (Ga₂O₃ and ZnO) were all about 0.4 eV too shallow (34 to 71% of their depth). HSE06's gaps of GaN and AlN are 8% too narrow, and the other hybrids' 5 to 16% too wide. Oxides' gaps may be further off.", "relaxation_energies": "Missed. 20 were too large by 0.17 eV on average (53% of the measured mean), as an offset and not a factor, and the other hybrids' were larger still. In GaN about 0.07 eV of that comes from how the measured ones are defined. Changes within a host were good to 28%, and those over 0.1 eV had the right sign in 96% of pairs. Ten phonon energies were 37% too low, largely as they leave out the ions beyond the cell.", "light": "Missed. All 16 energies were too low, by 0.45 eV on average (17%; DD-r²SCAN's missed by 12% and HISS's by 11%) and by up to 1.3 in ZnO, though changes over 0.2 eV within a host all had the right sign. Ten widths in GaN were within 11% on average, but their order was unreliable.", "cross_sections": "Missed badly. 30 of 44 got a value. The 16 that release under three times their relaxation energy were off by a median factor of 10, and by up to 10⁵. The other 14 were off by a median factor of about 6,000, and by up to 10¹⁰ or more, nearly all too low, as were all 7 at attractive centres.", "barriers": "Missed. The cross-sections' own had a value for only 11, which missed by 0.02 eV on average, or as much as their size. Of the 16 classical barriers on the curves, 8 were under 0.1 eV, and the rest were 0.12 to 2.3 eV. So a high barrier or a small cross-section here doesn't show that the real capture is slow."}, "known_error": "A random sample, of 69 levels of 25 defects, was repeated in HSE06 in a cell about twice as large, at one k-point. In gaps over 2 eV the levels moved by 0.3% of the gap on average, the relaxation energies by 1.5% of their mean and the barriers by 5% of theirs. In narrower gaps those were 1.3%, 7% and 27%, the last mostly in a few cases. Cross-sections typically moved under twofold, but at worst by over 10⁵ (in Ge). By the later, fuller set of those repeats, about one in nine distances between the minima, and one in seven Huang–Rhys factors, moved by 10% or more. Searching 26 crossings in all coordinates changed their barriers by about 20% of their mean, and lowered 5 by over 0.1 eV. In a small cell, VASP's HSE06 repeated 172 sums of the two relaxation energies to 0.3% of their mean in the wider gaps, and to 0.5% in the narrower. In one more it ended in another electronic state, and was 55% higher. A barrier that rests on an extended curve is rough. Searching 47 defects again, with three times the random moves, found a state that was over 0.1 eV lower at 5 of their 154 stable charges (3%), all in oxides.", "definitions": "Q is the mass-weighted distance along the straight line from the higher charge's minimum (x = 0) to the lower's (x = 1). A charge's relaxation energy is its energy at the other's structure above its own minimum. Its phonon energy is from the cell's curvature along Q about that minimum, and its Huang–Rhys factor counts the phonons in its relaxation. A barrier on the curves is the least classical energy at which the two states meet, with the carrier at its band's edge. Tunnelling or a crossing off the line can make a real activation energy far lower, and a repulsive centre's field adds to it. Marcus's is (released − λ)²/4λ, for the mean relaxation energy λ, where the two are within twofold. A capture is inverted if it releases more than the final charge's relaxation energy. Light's energies are vertical ones, between the level and that band's edge. They're given where they lie in the gap and both charges keep the carrier on the defect, and don't show that it glows. A width is at half height, for a Gaussian. It takes one vibration along the line for all those in the cell, and so is narrower than they would give wherever soft and stiff ones both take part. A cross-section is for direct capture by many phonons alone, into one final structure, and is the coefficient over √(3kT/m), with the density-of-states mass. It leaves out capture through excited or hydrogen-like states, other vibrations, Auger capture and light, so a real one can be far larger. The carrier is taken to be in its band, though many oxides trap holes by themselves. A host's atom between the sites, with an empty site beside it, has sometimes just swung aside by about 1 Å, with its bonds whole. A small v is a vacancy.", "notes_with_values_in_HSE06_unless_they_name_another_method": ["In this host HSE06 traps a hole with no defect, about 0.12 eV from its band's edge. So a defect binds one only by as much as its level is deeper than that.", "Some of these results are doubtful; see the notes after them."], "band_gap_eV": {"HSE06": 2.6, "DD-r²SCAN": 3.52, "HISS": 3.55, "r²SCAN": 1.67}, "level_above_valence_band_eV": {"HSE06": 0.02, "DD-r²SCAN": 0.42, "HISS": 0.35, "r²SCAN": -0.5}, "distance_between_the_minima_u½Å": {"HSE06": 2.99, "DD-r²SCAN": 2.87, "HISS": 2.94, "r²SCAN": 2.18}, "longest_move_of_an_atom_Å": {"HSE06": 0.23, "DD-r²SCAN": 0.21, "HISS": 0.17, "r²SCAN": 0.12}, "part_of_each_relaxation_energy_from_ions_beyond_the_cell_eV": 0.22, "states": [{"charge": 3, "net_spin_μB": 1, "structure_in_HSE06": "One Se lies between the sites, with 1 O at 1.75 Å and 3 In at 2.53 to 2.77 Å. A 4-fold site of O is empty, 1.04 Å from the Se.", "relaxation_is_a_rough_one_from_an_extended_curve_in": "r²SCAN", "relaxation_energy_eV": {"HSE06": 0.64, "DD-r²SCAN": 0.71, "HISS": 0.79, "r²SCAN": 0.49}, "phonon_energy_meV": {"HSE06": 21, "DD-r²SCAN": 23, "HISS": 24, "r²SCAN": 18}, "Huang_Rhys_factor": {"HSE06": 23.0, "DD-r²SCAN": 24.0, "HISS": 27.0, "r²SCAN": 18.0}}, {"charge": 2, "net_spin_μB": 0, "structure_in_HSE06": "One Se lies 0.95 Å from a 4-fold site of O, with 1 O at 1.81 Å and 3 In at 2.44 to 2.69 Å. Of the host's other atoms, these have drawn apart: O–In from 2.14 to 2.80 Å.", "relaxation_energy_eV": {"HSE06": 0.97, "DD-r²SCAN": 0.97, "HISS": 0.96, "r²SCAN": 0.59}, "phonon_energy_meV": {"HSE06": 27, "DD-r²SCAN": 28, "HISS": 27, "r²SCAN": 26}, "Huang_Rhys_factor": {"HSE06": 30.0, "DD-r²SCAN": 30.0, "HISS": 30.0, "r²SCAN": 17.0}}], "electron_capture": {"reaction": "Se_O(+3) + e⁻ → Se_O(+2)", "centre": "attractive", "energy_released_eV": {"HSE06": 2.58, "DD-r²SCAN": 3.1, "HISS": 3.2, "r²SCAN": 2.17}, "barrier_rests_on_an_extended_curve_in": "HSE06 and DD-r²SCAN", "Marcus's_barrier_eV": {"HSE06": 0.98, "DD-r²SCAN": 1.52, "HISS": 1.54, "r²SCAN": 1.23}, "emitted_light_eV": {"HSE06": 1.61, "DD-r²SCAN": 2.13, "HISS": 2.24, "r²SCAN": 1.58}, "its_width_at_0_K_eV": {"HSE06": 0.47, "DD-r²SCAN": 0.47, "HISS": 0.45, "r²SCAN": 0.4}, "doubts_on_the_cross_section": "An attractive centre often captures much faster through its hydrogen-like states.", "direct_multiphonon_cross_section_at_300_K_cm²": {"HSE06": 3.5e-21, "DD-r²SCAN": "under 1e-24", "HISS": "under 1e-24", "r²SCAN": 6.7e-23}, "in_HSE06": {"coupling_eV_per_u½Å": 0.0024, "coupling_taken_at": "Se_O(+2)", "Sommerfeld_factor_at_300_K": 22.0, "coefficient_at_300_K_cm³_per_s": 8.8e-14, "cross_section_cm²": {"150 K": 4.6e-23, "450 K": 6.3e-20}, "its_activation_energy_near_300_K_eV": 0.19}}, "hole_capture": {"reaction": "Se_O(+2) + h⁺ → Se_O(+3)", "centre": "repulsive", "energy_released_eV": {"HSE06": 0.02, "DD-r²SCAN": 0.42, "HISS": 0.35, "r²SCAN": -0.5}, "barrier_on_the_curves_eV": {"DD-r²SCAN": 0.04, "HISS": 0.07}, "Marcus's_barrier_eV": {"HSE06": 0.19, "DD-r²SCAN": 0.05, "HISS": 0.08, "r²SCAN": 0.5}, "absorbed_light_that_frees_the_carrier_eV": {"HSE06": 0.99, "DD-r²SCAN": 1.39, "HISS": 1.31, "r²SCAN": 0.09}, "doubts_on_the_cross_section": "A point charge overstates the repulsion of so heavy or weakly screened a carrier.", "direct_multiphonon_cross_section_at_300_K_cm²": {"HSE06": "under 1e-24", "DD-r²SCAN": "under 1e-24", "HISS": "under 1e-24"}, "in_HSE06": {"coupling_eV_per_u½Å": 0.0077, "coupling_taken_at": "Se_O(+3)", "Sommerfeld_factor_at_300_K": 2.3e-10}}, "agreement_between_methods": {"the_level_lies": {"in the gap's lower half": "HSE06, DD-r²SCAN and HISS", "outside the gap": "r²SCAN"}, "the_lower_barrier_on_the_curves_is": {"the hole's": "HSE06, DD-r²SCAN, HISS and r²SCAN"}, "the_electron's_capture_is": {"inverted": "HSE06, DD-r²SCAN, HISS and r²SCAN"}, "the_hole's_capture_is": {"not inverted": "HSE06, DD-r²SCAN, HISS and r²SCAN"}, "range_of_λ_among_the_hybrids_as_percent_of_its_mean": 8}, "atoms_in_HSE06": {"orbital_that_takes_the_carrier": "By Löwdin's projections at x = 0.5 and one k-point, which can make like atoms differ, it has 42% on Se1 (mostly p), 13% on O3 (mostly p) and 12% on O1 (mostly p), and 3% on the half of the atoms that is furthest from the defect.", "bonds_and_near_distances_that_change_most_Å_from_+3_to_+2": ["Se1–O3 2.67 → 2.99", "O3–In6 2.354 → 2.150", "In5–O1 2.371 → 2.241", "In1–Se1 3.388 → 3.273", "In4–Se1 2.768 → 2.686", "Se1–In3 2.526 → 2.445", "In2–Se1 2.761 → 2.690"], "columns": "atom | place at x = 0, in Å from the defect's middle | move to x = 1, in Å | moments at x = 0 and 1, in μB | Bader charges likewise", "nearest_atoms": ["Se1 | -0.28 -0.42 0.12 | 0.03 0.08 -0.09 | 0.43 0.00 | 0.34 -0.02", "O1 | -1.59 -1.57 0.06 | 0.08 -0.06 0.08 | 0.12 0.00 | -1.13 -1.16", "In1 | 1.60 1.96 -1.39 | -0.01 -0.01 -0.02 | 0.00 0.00 | 1.93 1.92", "In2 | -0.73 1.98 1.40 | -0.01 -0.05 -0.03 | 0.01 0.00 | 1.91 1.90", "In3 | -0.66 -0.73 -2.36 | -0.02 0.05 0.00 | 0.04 0.00 | 1.83 1.81", "In4 | 2.13 -0.45 1.46 | -0.11 -0.04 -0.02 | 0.02 0.00 | 1.91 1.91", "O2 | 2.85 0.81 -0.14 | 0.01 0.00 -0.02 | 0.01 0.00 | -1.29 -1.30", "O3 | 0.68 -1.86 2.14 | 0.08 -0.09 0.19 | 0.20 0.00 | -1.22 -1.31", "O4 | 0.72 3.05 0.24 | 0.00 -0.01 -0.01 | 0.00 0.00 | -1.29 -1.30", "O5 | 0.72 0.86 2.60 | -0.04 -0.01 0.04 | 0.01 0.00 | -1.29 -1.30", "In5 | -0.73 -3.37 1.35 | 0.05 0.05 0.01 | 0.01 0.00 | 1.98 1.98", "In6 | 1.54 -3.27 3.82 | 0.01 0.00 0.02 | 0.01 0.00 | 1.97 1.97"]}, "curves_in_HSE06": {"columns": "x | Q in u½Å | the cell's energy in eV above its own minimum, of Se_O(+3) | of Se_O(+2). Brackets mark a point that the curve leaves out, as one charge's electrons are changing their state there or before it, and a dash one that wasn't obtained.", "points": ["-2.25 | -6.73 | 2.118 | –", "-1.65 | -4.95 | 1.403 | (3.985)", "-1.11 | -3.33 | 0.615 | (2.985)", "-0.56 | -1.67 | 0.148 | 1.741", "0.00 | 0.00 | 0.000 | 0.745", "0.25 | 0.75 | 0.028 | 0.426", "0.50 | 1.50 | 0.112 | 0.192", "0.75 | 2.24 | 0.246 | 0.049", "1.00 | 2.99 | 0.421 | 0.000", "1.42 | 4.26 | (0.733) | 0.150", "1.84 | 5.52 | – | 0.617", "2.25 | 6.74 | – | 1.422", "2.66 | 7.95 | – | 2.629"]}, "host_crystal": {"primitive_cell_Å": ["5.0785 5.0785 5.0785", "5.0785 -5.0785 -5.0785", "-5.0785 5.0785 -5.0785"], "supercell_matrix": [[-1, 1, 0], [-1, -1, -2], [-1, -2, -1]], "nearest_image_Å": 14.4, "means_over_directions_in_r²SCAN": {"optical_permittivity": 4.31, "static_permittivity": 10.5, "mean_longitudinal_optical_phonon_meV": 70}, "masses_of_one_band_and_valley_in_HSE06": {"electron": {"density_of_states": 0.22, "harmonic_mean": 0.22}, "hole": {"density_of_states": 5.0, "harmonic_mean": 4.4}}}, "notes_on_the_results": {"notes_with_values_in_HSE06_unless_they_name_another_method": ["This Se_O(+3) lies 0.16 eV above the lowest that was found at that charge, and so is metastable. The level between the two charges' lowest states is at 0.18 eV from the valence band's edge.", "In Se_O(+3), Se has left its site.", "Se_O(+3) is never the lowest charge (a negative U), by at least 0.91 eV: +4 and +2 are equal at 1.10 eV from the valence band's edge.", "In r²SCAN the level lies outside the gap, so one of the two charges would give up its carrier to a band.", "With no defect, this host traps two holes in HSE06 as an O–O bond, and this level is little deeper than that, if at all. "]}, "run_times": ["HSE06 relaxation and search for lower electronic states in our DFT code, 4 runs (160 atoms): 24 to 40 s each on one H100.", "HSE06 in our DFT code: both charges' relaxations, the points of both curves, and the searches for lower electronic states (160 atoms): 218 s on one H100.", "HSE06 relaxation of the perfect supercell, and band edges in the primitive cell, in our DFT code (160 atoms): 18 s on one H200.", "HSE06 electron–phonon couplings with the band edges in our DFT code (160 atoms): 246 s on one H100.", "DD-r²SCAN in our DFT code: both charges' relaxations, the points of both curves, and the searches for lower electronic states (160 atoms): 287 s on one H100.", "DD-r²SCAN relaxation of the perfect supercell, and band edges in the primitive cell, in our DFT code (160 atoms): 17 s on one H100.", "HISS in our DFT code: both charges' relaxations, the points of both curves, and the searches for lower electronic states (160 atoms): 282 s on one H100.", "HISS relaxation of the perfect supercell, and band edges in the primitive cell, in our DFT code (160 atoms): 38 s on one H200.", "r²SCAN in our DFT code: both charges' relaxations, the points of both curves, and the searches for lower electronic states (160 atoms): 1,028 s on 32 vCPUs (AMD EPYC 9755).", "r²SCAN relaxation of the perfect supercell, and band edges in the primitive cell, in our DFT code (160 atoms): 28 s on 32 vCPUs (AMD EPYC)."]}